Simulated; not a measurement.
{"formula": "Hf3Ti3NiSb2", "space_group": "P-62m", "property": "surface energy and work function", "of": {"face": "(1 1 -2 0)", "terminations": ["2 Ti, with NiSb2 at 0.85 Å beneath it as cut", "Ti, with 2 Hf at 0.27 Å beneath it as cut"]}, "method": {"name": "r²SCAN on a slab", "program": "dft", "known_error": "In our r²SCAN tests on four faces of Fe and Ni, work functions were 0.25 to 1.0 eV too low, and Fe's mean surface energy matched measurement; other magnets' are untested."}, "notes": ["The slab was started in the crystal's magnetic order, and no other was tried at the face.", "The surface stress is rough: in our test on one face of a metal, it went from 0.8 to 1.9 N/m with the mesh and the thickness.", "The moments are sizes, for each element's outermost atoms, however deep those lie. Each is within a sphere whose radius is about 0.4 of its atom's shortest bond, so a change in that bond at the face changes the value by that alone.", "The cut breaks 21.5 Hf–Ti (3.09 to 3.33 Å), 8.6 Hf–Sb (2.92 Å), 8.6 Ti–Sb (2.90 Å) and 2.2 Hf–Ni (2.87 Å) bonds per nm², for the two new faces together.", "The slab's two sides differ, so its energy and stress are their means, and any pair of numbers is in the order of the terminations.", "The slab is bare and stoichiometric. A learned potential (PET-OMat) chose its cut and starting positions, from which r²SCAN relaxed it, with its middle held. A reconstruction may have been missed, and no other thickness was tried.", "The values leave out spin–orbit coupling."], "caution": "The crystal's structure or ground state is in some doubt; see the notes after the results.", "structure": {"cell": {"a": 7.348, "c": 3.655}, "sites": [["Hf", "3f", 0.3897, 0, 0], ["Ti", "3g", 0.7688, 0, 0.5], ["Ni", "1a", 0, 0, 0], ["Sb", "2d", "1/3", "2/3", 0.5]], "relaxed_in": "r²SCAN", "starting_structure": "a calculated one from the Open Quantum Materials Database", "slab": {"atoms": 54, "thickness_A": 11.0, "surface_cell": {"a": 7.31, "b": 12.71, "gamma": 90.0}}}, "values": {"mean_surface_energy_J_per_m2": 1.66, "work_function_eV": [3.48, 3.68], "mean_tensile_surface_stress_averaged_over_directions_N_per_m": 0.1, "outer_atoms_move_out_from_slab_middle_A": [{"Ti": -0.18}, {"Ti": 0.12}], "moment_within_spheres_of_topmost_atoms_μB": [{"Ti": 0.46}, {"Ti": {"least": 0.59, "greatest": 1.1}}], "their_moment_within_spheres_in_the_crystal_μB": [{"Ti": 0.23}, {"Ti": 0.39}]}, "ground_state": {"method": "r²SCAN", "program": "dft", "energy_above_hull_meV_per_atom": 0, "magnetic_order": "antiferromagnetic", "kind_of_order_is_decided_in_this_method": false}, "notes_on_the_results": {"notes": ["The remaining notes are on the crystal's structure and ground state.", "The magnetic order is undecided, since the lowest states are too close to rank with confidence. Only some starts reach its moments, and DFT often gives such a metal moments that the real one lacks, so this one's may not be real."]}, "run_times": {"this_property": ["The learned potential PET-OMat, first guess at the structure, which DFT may not use (18 atoms): 8 s on 4 vCPUs (AMD EPYC).", "The learned potential PET-OMat, screening and relaxations of candidate slabs, 3 runs (at most 96 atoms): from 35 s (1 face) to 2.1 min (9 faces) on 16 vCPUs, summing to 3.4 min.", "r²SCAN relaxation in a fixed cell, 3 runs (spin-polarised, cell with vacuum): from 3.8 min (36 atoms, 25 k-points, 6 steps) to 7.0 min (54 atoms, 15 k-points, 5 steps) on 16 vCPUs (AMD EPYC), summing to 16 min.", "r²SCAN single point, 6 runs (spin-polarised): from 3.3 min (36 atoms, 64 k-points, cell with vacuum) to 7.8 min (18 atoms, 720 k-points) on 16 vCPUs (AMD EPYC), summing to 35 min.", "Together these used 14 vCPU-hours.", "These runs were for 3 cuts of its faces together."]}}